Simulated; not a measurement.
{"formula": "TlMnScTe3", "space_group": "Cmcm", "property": "electric field gradients and quadrupole couplings", "method": {"name": "r²SCAN+rVV10", "program": "dft", "known_error": "In our tests on 74 crystals, none a known magnet or with a U, 83 quadrupole couplings lay typically 10% from the measured ones, but small ones can be far off, and in four salts with nearly degenerate d orbitals Fe's Mössbauer splittings were mostly 1.6 to 3 times too large."}, "notes": ["The gradients are for atoms at rest. Vzz is the tensor's principal value of largest size. A coupling is the size of eQVzz/h, for the isotope's tabulated quadrupole moment Q (Stone, IAEA, INDC(NDS)-0833, 2021). A site's number counts its element's sites in the structure's order.", "Spin–orbit coupling is left out, which can move the gradients at and beside Tl and Te. In our tests it moved some heavy elements' by next to nothing, and Bi's in Bi₂Se₃ by over half.", "We haven't compared a gradient at Tl with measurement, so the known error doesn't cover it.", "The gradients are those of the magnetic state, whose order, uneven filling of the orbitals or slight distortion can give a site a gradient or an asymmetry that the structure's symmetry forbids. Where it makes a site's atoms differ, the largest is given. An NQR line leaves out the hyperfine field of that order, which would split it.", "The remaining notes are on the crystal's structure and ground state.", "Without a U, the gap in r²SCAN+rVV10 of a compound with moments on an open d shell can be several times too narrow.", "With spin–orbit coupling a gap in r²SCAN+rVV10 is usually too narrow, so it needn't be nearer the real one than the gap without.", "r²SCAN+rVV10 can choose the wrong magnetic order, or give one to a crystal that really has none."], "caution": "Some of these results are doubtful; see the notes after them.", "values": {"sites": {"Tl": {"Vzz_1e21_V_per_m2": 2.71, "asymmetry": 0.86}, "Mn": {"Vzz_1e21_V_per_m2": -2.01, "asymmetry": 0.46, "isotope": "55Mn", "quadrupole_coupling_size_MHz": 16.0, "highest_NQR_line_MHz": 4.63}, "Sc": {"Vzz_1e21_V_per_m2": 1.48, "asymmetry": 0.23, "Vzz_axis": "towards a neighbouring Te", "isotope": "45Sc", "quadrupole_coupling_size_MHz": 7.86, "highest_NQR_line_MHz": 1.68}, "Te1": {"Vzz_1e21_V_per_m2": -0.39, "asymmetry": 0.77}, "Te2": {"Vzz_1e21_V_per_m2": 3.74, "asymmetry": 0.39}}}, "structure": {"cell": {"a": 4.22, "b": 15.114, "c": 11.176}, "sites": [["Tl", "4c", 0, 0.2455, 0.25], ["Mn", "4c", 0, 0.5408, 0.25], ["Sc", "4a", 0, 0, 0], ["Te", "4c", 0, 0.9296, 0.25], ["Te", "8f", 0, 0.3673, 0.5469]], "relaxed_in": "r²SCAN+rVV10", "starting_structure": "a calculated one from the Alexandria database"}, "ground_state": {"method": "r²SCAN+rVV10", "program": "dft", "energy_above_hull_meV_per_atom": 9, "magnetic_order": "antiferromagnetic"}, "notes_on_the_results": {"notes": ["Where the asymmetry is near 1, Vzz's sign and axis say little.", "The remaining notes are on the crystal's structure and ground state.", "The ground state's band edges weren't searched for again with spin–orbit coupling, so its gap with that may be too wide."]}, "run_times": {"this_property": ["r²SCAN+rVV10 single point with electric field gradients (24 atoms, 60 k-points, spin-polarised): 61 s on 16 vCPUs (Intel Xeon)."]}}